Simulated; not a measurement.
{"formula": "Y4ZrPd15", "space_group": "P4/mmm", "property": "relaxed structure and formation energy", "method": {"name": "r²SCAN", "program": "dft", "known_error": "On alloys and other crystals with few anions or none in our tests, it missed measured formation enthalpies by 0.05 eV per atom and volumes by 1.5% on average. Its competing phases and elements may have used any of our builds. Put on one zero, their energies agreed within 0.13 meV per atom in nine of ten, but about one magnetic run in fifty ended in another state."}, "notes": ["A learned potential took the relaxation's first steps, and DFT finished it. No distortion of lower symmetry was looked for, except any that an order of spins or orbitals brings, so the crystal may be unstable against one.", "The hull is built from a list of measured and predicted phases of these elements, in the same method. Most of those were relaxed by a learned potential and then loosely by DFT, which in a few left the potential's cell as it was.", "In our tests the cohesive energies of 22 transition metals missed by 0.4 eV per atom on average, and a compound carries its elements' errors in proportion.", "The states at the Fermi level are averaged over about 0.1 eV.", "A label such as Y1 counts that element's sites, in the structure's order.", "The formation energy is relative to hcp Y (ferromagnetic in r²SCAN, unlike the real metal; the moments lower that metal by about 40 meV per Y atom), ω-Zr (lower in r²SCAN than its usual form) and fcc Pd (ferromagnetic in r²SCAN, unlike the real metal; the moments lower that metal by about 10 meV per Pd atom).", "Our list of phases has no other structure of this formula, so none was compared."], "values": {"formation_energy_eV_per_atom": -0.882, "energy_above_hull_meV_per_atom": 0, "cohesive_energy_eV_per_atom": 5.07, "band_gap_eV": 0.0, "states_at_fermi_level_per_eV_per_atom": 0.27, "unenhanced_sommerfeld_coefficient_mJ_per_K2_per_mol_of_atoms": 0.63, "density_g_per_cm3": 10.03, "volume_Å3_per_atom": 16.92, "magnetic_order": "none", "dimensions_of_bonding": 3, "is_polar": false, "nearest_neighbours_Å": {"Pd–Pd": 2.8, "Zr–Pd": 2.8, "Y–Pd": 2.87}, "neighbours": {"Y1 and Y2": "12 Pd at 2.87 to 2.94 Å [cuboctahedron]", "Zr": "12 Pd (8 at 2.80 and 4 at 2.88 Å) [cuboctahedron]", "Pd1": "8 Pd at 2.80 Å and 4 Zr at 2.88 Å [cuboctahedron]", "Pd2, Pd3, Pd4 and Pd6": "8 Pd at 2.88 to 2.91 Å and 4 Y at 2.87 to 2.90 Å [cuboctahedron]", "Pd5": "2 Zr at 2.80 Å, 8 Pd (2 at 2.80, 4 at 2.88 and 2 at 2.91 Å) and 2 Y at 2.94 Å [cuboctahedron]"}, "lowest_mixture_of_other_formulas": [{"formula": "Y2ZrPd9", "space_group": "P4/mmm", "share_of_atoms": 0.6, "formation_energy_eV_per_atom": -0.882, "structure_is_from": "Alexandria"}, {"formula": "YPd3", "space_group": "Pm-3m", "share_of_atoms": 0.4, "formation_energy_eV_per_atom": -0.883, "structure_is_from": "the Materials Project"}], "energy_above_that_mixture_meV_per_atom": 0}, "structure": {"cell": {"a": 4.074, "c": 20.385}, "sites": [["Y", "2g", 0, 0, 0.1982], ["Y", "2g", 0, 0, 0.399], ["Zr", "1a", 0, 0, 0], ["Pd", "1c", 0.5, 0.5, 0], ["Pd", "2e", 0, 0.5, 0.5], ["Pd", "2h", 0.5, 0.5, 0.1961], ["Pd", "2h", 0.5, 0.5, 0.399], ["Pd", "4i", 0, 0.5, 0.0944], ["Pd", "4i", 0, 0.5, 0.2977]], "relaxed_in": "r²SCAN", "before_relaxation": {"source": "a guess, made by putting other elements into another crystal's structure, and relaxing or resizing it with learned potentials", "space_group": "P4/mmm", "cell": {"a": 4.077, "c": 20.379}, "sites": [["Y", "2g", 0, 0, 0.1985], ["Y", "2g", 0, 0, 0.3993], ["Zr", "1a", 0, 0, 0], ["Pd", "1c", 0.5, 0.5, 0], ["Pd", "2e", 0, 0.5, 0.5], ["Pd", "2h", 0.5, 0.5, 0.1965], ["Pd", "2h", 0.5, 0.5, 0.399], ["Pd", "4i", 0, 0.5, 0.0944], ["Pd", "4i", 0, 0.5, 0.298]]}}, "notes_on_the_results": {"notes": ["The relaxed crystal is itself among the listed phases, one built by analogy with a form of Tm₄ZrPd₁₅.", "No lower state came from starting with parallel spins."]}, "run_times": {"relaxation_and_ground_state": ["The learned potential PET-MAD, first guess at the structure, which DFT may not use (20 atoms): 13 s on 4 vCPUs (AMD EPYC).", "r²SCAN single point, 4 runs (20 atoms): from 23 s (98 k-points, light settings) to 43 s (98 k-points, spin-polarised, light settings) on 4 vCPUs, summing to 2.0 min.", "r²SCAN single point (20 atoms, 676 k-points): 37 s on 16 vCPUs (Intel Xeon).", "r²SCAN relaxation, 2 runs (20 atoms, 4 steps): 13 s (128 k-points) and 43 s (676 k-points) on 16 vCPUs.", "r²SCAN single point with band energies (20 atoms, 128 k-points, bands at 96 k-points): 33 s on 16 vCPUs (Intel Xeon).", "Together these used 43 vCPU-minutes."]}}